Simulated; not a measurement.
{"formula": "Tl3SnV2F9", "space_group": "P-3m1", "property": "electric field gradients and quadrupole couplings", "method": {"name": "r²SCAN+U (U = 1 eV on V)", "program": "dft", "known_error": "In our tests on 74 crystals, none a known magnet or with a U, 83 quadrupole couplings lay typically 10% from the measured ones, but small ones can be far off, and in four salts with nearly degenerate d orbitals Fe's Mössbauer splittings were mostly 1.6 to 3 times too large."}, "notes": ["The gradients are for atoms at rest. Vzz is the tensor's principal value of largest size. A coupling is the size of eQVzz/h, for the isotope's tabulated quadrupole moment Q (Stone, IAEA, INDC(NDS)-0833, 2021). A site's number counts its element's sites in the structure's order.", "Spin–orbit coupling is left out, which can move the gradients at and beside Tl and Sn. In our tests it moved some heavy elements' by next to nothing, and Bi's in Bi₂Se₃ by over half.", "We haven't compared a gradient at Tl1 and Tl2 with measurement, so the known error doesn't cover it.", "The gradients are those of the magnetic state, whose order, uneven filling of the orbitals or slight distortion can give a site a gradient or an asymmetry that the structure's symmetry forbids. Where it makes a site's atoms differ, the largest is given. An NQR line leaves out the hyperfine field of that order, which would split it.", "The remaining notes are on the crystal's structure and ground state.", "In our tests on five chlorides and bromides, the gap in r²SCAN with a U was up to 1.5 eV too narrow. We have tested no fluoride, whose gap may be several eV too narrow.", "With spin–orbit coupling a gap in r²SCAN+U is usually too narrow, so it needn't be nearer the real one than the gap without.", "r²SCAN+U can choose the wrong magnetic order, or give one to a crystal that really has none."], "structure": {"cell": {"a": 6.077, "c": 7.689}, "sites": [["Tl", "1a", 0, 0, 0], ["Tl", "2d", "1/3", "2/3", 0.3051], ["Sn", "1b", 0, 0, 0.5], ["V", "2d", "1/3", "2/3", 0.8479], ["F", "3e", 0.5, 0, 0], ["F", "6i", 0.1735, 0.8265, 0.6931]], "relaxed_in": "r²SCAN+U (U = 1 eV on V)", "starting_structure": "a calculated one from the Alexandria database"}, "values": {"sites": {"Tl1": {"Vzz_1e21_V_per_m2": -1.63, "asymmetry": 0.0}, "Tl2": {"Vzz_1e21_V_per_m2": 0.82, "asymmetry": 0.0}, "Sn": {"Vzz_1e21_V_per_m2": -2.46, "asymmetry": 0.0}, "V": {"Vzz_1e21_V_per_m2": 0.2, "asymmetry": 0.0, "Vzz_axis": "along c", "isotope": "51V", "quadrupole_coupling_size_MHz": 0.253, "highest_NQR_line_MHz": 0.054}, "F1": {"Vzz_1e21_V_per_m2": 6.26, "asymmetry": 0.18}, "F2": {"Vzz_1e21_V_per_m2": 5.43, "asymmetry": 0.15}}}, "ground_state": {"method": "r²SCAN+U", "program": "dft", "energy_above_hull_meV_per_atom": 90, "magnetic_order": "antiferromagnetic"}, "notes_on_the_results": {"notes": ["By Löwdin's projections, V's d orbitals hold 3.49 electrons, and dxy + dx²−y² − (dxz + dyz)/2 − dz² is −0.02, with z along the axis of Vzz. These counts move charge from anions to cations, so they compare only between sites with like neighbours, and to about 0.03 electron. A positive imbalance makes Vzz more positive, but uneven p orbitals, which aren't counted, often outweigh it."]}, "run_times": {"this_property": ["r²SCAN+U single point with electric field gradients (15 atoms, 144 k-points, spin-polarised): 73 s on 4 vCPUs (Intel Xeon).", "r²SCAN+U single point (15 atoms, 144 k-points, spin-polarised): 67 s on 4 vCPUs (Intel Xeon).", "Together these used 9.3 vCPU-minutes."]}}